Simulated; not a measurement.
{"formula": "V2PdPt", "space_group": "P4/mmm", "property": "magnetic ground state among collinear orders", "method": {"name": "r²SCAN", "program": "dft", "known_error": "On metals of V to Ni other than oxides and halides in our tests, it told rightly whether a magnet has a net moment or is an antiferromagnet in 82 of 96, made strong magnets' net moments 14% too large on average, and gave moments to 13 of 22 that have no magnetic order. Its competing phases and elements may have used any of our builds. Put on one zero, their energies agreed within 0.13 meV per atom in nine of ten, but about one magnetic run in fifty ended in another state."}, "notes": ["The moments are spins alone, and a site's is that within a sphere whose radius is about 0.4 of its atom's shortest bond.", "The values with spin–orbit coupling rest on a further run, with no atom moved and the spins started along c. All the others leave it out.", "Plain r²SCAN's moments in the antiferromagnetic metals that we tested were about right where the measured ones are large, but 1 to 2 μB too high where those are about 2 μB or less. Plain r²SCAN also gives moments, small or large, to many metals that have no magnetic order."], "caution": "Some of these results are doubtful; see the notes after them.", "values": {"magnetic_order": "antiferromagnetic", "kind_of_order_is_decided_in_this_method": true, "net_moment_μB_per_formula_unit": 0.0, "site_moments_μB": {"V": [1.23, -1.23]}, "with_spin_orbit": {"sizes_of_spin_moments_μB": {"V": 1.22}}, "without_it_on_the_same_k_points": {"sizes_of_spin_moments_μB": {"V": 1.23}}, "list_of_orders": [{"order": "the ground state's order (spins opposed in all of the V–V pairs at 2.67 Å and none at 3.89 Å)", "energy_meV_per_magnetic_atom": -48}, {"order": "spins opposed in all of the V–V pairs at 2.67 Å and half at 3.89 Å (1.0 μB on V)", "energy_meV_per_magnetic_atom": -35}, {"order": "spins opposed in all of the V–V pairs at 2.67 Å and all at 3.89 Å (0.8 μB on V)", "energy_meV_per_magnetic_atom": -29}, {"order": "spins opposed in half of the V–V pairs at 2.67 Å and all at 3.89 Å", "energy_meV_per_magnetic_atom": -22}, {"order": "no moments", "energy_meV_per_magnetic_atom": 0}]}, "structure": {"cell": {"a": 3.834, "c": 3.865}, "sites": [["V", "2e", 0, 0.5, 0.5], ["Pd", "1a", 0, 0, 0], ["Pt", "1c", 0.5, 0.5, 0]], "relaxed_in": "r²SCAN", "starting_structure": "a calculated one from the Alexandria database"}, "ground_state": {"method": "r²SCAN", "program": "dft", "energy_above_hull_meV_per_atom": 59}, "notes_on_the_results": {"notes": ["By their coarse meshes of k-points, the list's energies can be several meV off.", "Spins are opposed in all of the V–V pairs at 2.71 Å and in none at 3.83 Å. The spins form alternating (100) layers, 1.9 Å apart.", "This is the lowest state found from nine collinear starts. The list's distances and energies, per V, are from rougher runs with fewer k-points, on the structure relaxed from parallel spins. With the two compared states relaxed and with the full k-points, this state lies 54 meV per V below the state without moments. The list leaves out further states, from −8.6 up."]}}